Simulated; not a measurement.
{"formula": "BaBiAlO4", "space_group": "P2_1/m", "property": "lattice thermal conductivity", "of": {"temperature_K": 300}, "method": {"name": "the phonons' Boltzmann equation with three-phonon, four-phonon and isotope scattering, and wave-like tunnelling between branches, on forces from r²SCAN", "program": "The DFT code, phono3py 4.13 and FourPhonon 1.3, with our own scripts for the force constants", "known_error": "In our test of r²SCAN near 300 K on 7 crystals with such strongly damped phonons, it was typically a factor of 1.4 from the measured value, and mostly too low."}, "notes": ["The crystal is taken as perfectly ordered, and any mixing of its elements on one kind of site, as in a solid solution, would usually lower the conductivity, and greatly if their masses differ widely.", "The conductivity is a mean over directions, for the perfect lattice as it is at 0 K, whether or not that survives to this temperature.", "The force constants were fitted to the forces in 100 randomly displaced supercells, with Born charges found by perturbation theory with r²SCAN.", "The strongest bonds set the cubic forces' share, which says little of a loosely held atom.", "The carriers' medians are weighted by the heat that each mode carries, and that of the free path needn't be the product of the other two. These medians follow whichever modes still carry the heat, so more scattering can raise them.", "Branches are counted from the lowest at each wavevector.", "The phonons' mesh has 567 wavevectors, and a listed mode's share of the heat is that of all its equivalent wavevectors together. The modes nearest Γ also stand for the longer waves that the mesh misses, so their shares, and those of the lowest frequencies, depend on the mesh. The four-phonon rates are sampled at random, so the lifetime and share of a mode that is scattered mostly that way can be far off.", "Tunnelling between branches is in the conductivity, and is left out of the shares of the heat and of the medians.", "Wavevectors q are in the reciprocal axes of the conventional cell.", "The vibrations are calculated without spin–orbit coupling, which can shift them with such heavy atoms.", "The remaining notes are on the crystal's structure and ground state.", "With spin–orbit coupling a gap in r²SCAN is usually too narrow, so it needn't be nearer the real one than the gap without."], "caution": "Some of these results are doubtful; see the notes after them.", "structure": {"cell": {"a": 6.284, "b": 5.793, "c": 7.434, "beta": 114.85}, "sites": [["Ba", "2e", 0.2033, 0.25, 0.4664], ["Bi", "2e", 0.3012, 0.25, 0.0318], ["Al", "2e", 0.7785, 0.25, 0.799], ["O", "2e", 0.952, 0.25, 0.6673], ["O", "2e", 0.9771, 0.25, 0.0538], ["O", "4f", 0.4129, 0.5097, 0.2548]], "relaxed_in": "r²SCAN", "starting_structure": "a calculated one from the Alexandria database"}, "values": {"conductivity_W_per_m_K": 1.2, "conductivity_by_axis_W_per_m_K": {"a": 0.93, "b": 1.5, "c": 1.1}, "principal_conductivities_W_per_m_K": [0.91, 1.1, 1.5], "isotopically_pure_conductivity_W_per_m_K": 1.2, "conductivity_in_100_nm_grains_W_per_m_K": 0.97, "conductivity_by_axis_within_one_100_nm_grain_W_per_m_K": {"a": 0.7, "b": 1.4, "c": 0.82}, "frequency_below_which_heat_is_carried_in_100_nm_grains_cm-1": {"50%": 50, "90%": 445}, "percent_of_heat_by_the_lowest_three_branches_in_100_nm_grains": 51, "lattice_thermal_diffusivity_mm2_per_s": 0.62, "isochoric_heat_capacity_MJ_per_m3_K": 1.85, "heat_carriers": {"median_free_path_nm": 7.6, "median_speed_km_per_s": 1.7, "median_lifetime_ps": 4.7, "percent_of_heat_capacity_that_carries_half_the_heat": 0.99}, "frequency_below_which_heat_is_carried_cm-1": {"50%": 34, "90%": 385}, "percent_of_heat_by_frequency_cm-1": {"0 to 100": 69, "100 to 200": 7, "200 to 300": 8, "300 to 400": 6, "400 to 500": 2, "500 to 600": 4, "over 600": 3}, "percent_of_heat_by_branch": {"1": 19, "2": 25, "3": 17, "4": 2, "5": 2, "6": 1, "7 to 42": 34}, "modes_that_carry_the_most_heat": [{"branch": 2, "at": "q = (1/9, 0, 0)", "equivalent_wavevectors": 2, "frequency_cm-1": 11, "speed_km_per_s": 2.0, "lifetime_ps": 98, "percent_of_heat": 4.4}, {"branch": 3, "at": "q = (1/9, 0, 0)", "equivalent_wavevectors": 2, "frequency_cm-1": 20, "speed_km_per_s": 3.3, "lifetime_ps": 24, "percent_of_heat": 3.0}, {"branch": 1, "at": "q = (1/9, 0, −1/7)", "equivalent_wavevectors": 2, "frequency_cm-1": 10, "speed_km_per_s": 1.6, "lifetime_ps": 94, "percent_of_heat": 2.8}, {"branch": 3, "at": "q = (1/9, 0, −1/7)", "equivalent_wavevectors": 2, "frequency_cm-1": 24, "speed_km_per_s": 3.2, "lifetime_ps": 21, "percent_of_heat": 2.5}, {"branch": 3, "at": "q = (0, 0, 1/7)", "equivalent_wavevectors": 2, "frequency_cm-1": 26, "speed_km_per_s": 3.5, "lifetime_ps": 14, "percent_of_heat": 2.0}, {"branch": 2, "at": "q = (0, 0, 1/7)", "equivalent_wavevectors": 2, "frequency_cm-1": 13, "speed_km_per_s": 1.9, "lifetime_ps": 44, "percent_of_heat": 1.9}, {"branch": 2, "at": "q = (0, 1/9, 0)", "equivalent_wavevectors": 2, "frequency_cm-1": 12, "speed_km_per_s": 1.9, "lifetime_ps": 39, "percent_of_heat": 1.7}, {"branch": 3, "at": "q = (1/9, 1/9, 0)", "equivalent_wavevectors": 4, "frequency_cm-1": 32, "speed_km_per_s": 3.5, "lifetime_ps": 6.6, "percent_of_heat": 1.6}], "heat_capacity_weighted_anharmonic_linewidth_percent_of_frequency": 6.2, "that_linewidth_without_four_phonon_scattering_percent": 3.4, "cubic_forces_at_classical_thermal_displacements_percent_of_harmonic": 16, "four_phonon_percent_of_heat_carrying_phonons_scattering": 23, "tunnelling_percent_of_conductivity": 20}, "ground_state": {"method": "r²SCAN", "program": "dft", "energy_above_hull_meV_per_atom": 86, "magnetic_order": "none"}, "notes_on_the_results": {"notes": ["The direction of the lowest principal value lies 3° from the normal to b and c.", "The conductivity would be 37% higher without four-phonon scattering, and unchanged in the relaxation-time approximation.", "Our own correction for the longest sound waves, which phono3py's mesh samples poorly, gives 11% of the conductivity.", "The grains' walls are taken to scatter every phonon. The conductivity in grains includes 0.23 W/(m K) of tunnelling, which was calculated again with the walls' scattering added to the modes' widths. The values by axis within one grain include tunnelling.", "Tunnelling isn't calculated again for the mean values without four-phonon scattering and with one isotope of each element, but is held at 0.23 W/(m K).", "By the fitted force constants, the lowest optical mode at Γ is 47 cm⁻¹, moving the atoms mostly along b, with 77% of its kinetic energy on Bi and 15% on O; and the lowest mode of the waves that double the cell, at q = (0, 0, 1/2), is 24 cm⁻¹, moving the atoms mostly along b, with 72% of its kinetic energy on Bi and 17% on O. Under 40 cm⁻¹ the fit can be off by tens of cm⁻¹, and can hide a weak instability. A mode can be low because its atoms are heavy, so these shares needn't show which atom is held most loosely.", "At 300 K its phonons are strongly damped. Heat then also shifts their frequencies, which is left out, and can change the value by a third or more.", "A separate calculation of its harmonic spectrum, by frozen waves, found no imaginary mode at its own wavevectors.", "The remaining notes are on the crystal's structure and ground state.", "Without spin–orbit coupling, a wide gap in r²SCAN of an oxide of Bi is typically within about 10% of the measured edge of absorption."]}, "run_times": {"this_property": ["Drawing of randomly displaced supercells: 3 s on 4 vCPUs (Intel Xeon).", "r²SCAN single point, 66 runs: from 5 s (56 atoms, 6 k-points) to 17 s (70 atoms, 2×2×2 k-mesh) on 16 vCPUs, summing to 12 min.", "r²SCAN single point, 38 runs: from 16 s (42 atoms, 4 k-points) to 26 s (42 atoms, 2×2×2 k-mesh) on 4 vCPUs (AMD EPYC), summing to 14 min.", "r²SCAN DFPT permittivity and Born charges with their ground state (14 atoms, 36 k-points, further k-points of its own for the field's response): 15 s on 16 vCPUs (AMD EPYC).", "phono3py and FourPhonon, phonon Boltzmann transport with three-phonon scattering and randomly sampled four-phonon processes, after a fit of force constants to given forces (14 atoms, 567 three-phonon q-points): 8.6 min on 16 vCPUs (AMD EPYC).", "Together these used 6.4 vCPU-hours."]}}